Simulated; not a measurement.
{"formula": "CaSc2Au3", "space_group": "P4/mmm", "property": "orbital make-up of the electronic states", "method": {"name": "r²SCAN, with Löwdin's projections of the states", "program": "our DFT code", "known_error": "In our tests on 61 crystals, our DFT code and VASP agreed within 0.05 eV on a centre and 1 point on a share nine times in ten, but another choice of orbitals often changes a share by 10 to 60% of itself, and typically moves a centre by 0.1 eV, or by 0.3 for an early metal's d and 0.7 for a metal's p."}, "notes": ["Our DFT code projects the states on free atoms' orbitals, made orthogonal by Löwdin's method, and our own script averages over energy, so counts and shares are approximate.", "A shell's centre is the mean energy of the middle 80% of its filled states, over all its element's atoms, and its marks are the means around their 10% and 90% points. Its count includes its share of the bonds, so a formally empty shell has one too.", "Energies are from the Fermi level, and states are counted down to −12 eV, or −17 for Sc 3d. A shell may have gaps between its marks, so its centre is a mean and needn't be a level. Weight in a distant band can pull a mark far out, and the centre too.", "Densities of states are of both spins, and are converged to about 5%, except beside narrow peaks and in dips. Those at the Fermi level are averaged over about 0.1 eV, so beside a steep edge they take in its tail.", "The rest of the states lies in shells that aren't named, such as most elements' outer s, or in no orbital, as between the atoms. Most metals' empty p shells aren't projected on, so their neighbours' counts and shares take in part of that weight.", "The empty d shell of Ca is projected on for the shares, and not for the counts.", "The d shells of Ca and Sc are wide enough to take in part of the neighbours' states, so their weight in the filled states and at the Fermi level can be too high.", "These states are calculated without spin–orbit coupling, which would split Au 5d."], "structure": {"cell": {"a": 3.45, "c": 10.42}, "sites": [["Ca", "1a", 0, 0, 0], ["Sc", "2g", 0, 0, 0.3396], ["Au", "1d", 0.5, 0.5, 0.5], ["Au", "2h", 0.5, 0.5, 0.1986]], "relaxed_in": "r²SCAN", "starting_structure": "a calculated one from the Alexandria database"}, "values": {"filled_shells": {"Sc 3d": {"electrons_per_atom": 1.9, "centre_eV": -2.46, "lower_mark_eV": -5.8, "upper_mark_eV": -0.2}, "Au 5d": {"electrons_per_atom": 9.6, "centre_eV": -5.07, "lower_mark_eV": -5.9, "upper_mark_eV": -4.0}}, "states_at_the_fermi_level_per_eV_per_atom": 0.6, "mean_states_per_eV_per_atom_in_ranges_from_the_fermi_level": {"−1.5 to 0 eV": 0.49, "−0.3 to 0 eV": 0.62, "0 to 0.3 eV": 0.61, "0 to 1.5 eV": 0.82}, "shares_at_the_fermi_level_percent": {"Sc 3d": 45, "Ca 3d": 12, "Au 5d": 6, "the rest": 36}, "states_at_the_fermi_level_per_eV_per_atom_of_its_element": {"Ca 3d": 0.44, "Sc 3d": 0.81, "Au 5d": 0.076}}, "ground_state": {"method": "r²SCAN", "program": "our DFT code", "energy_above_hull_meV_per_atom": 7, "magnetic_order": "none"}, "notes_on_the_results": {"notes": ["Within 1.5 eV of the Fermi level the density of states, per eV and atom and averaged over about 0.1 eV, is highest (1.59) at the upper end of that range. Within 1.5 eV of the Fermi level it is lowest (0.18) at the lower end of that range."]}, "run_times": {"this_property": ["Our DFT code, r²SCAN single point with density of states, 2 runs (6 atoms, 400 k-points, 2,527-point k-mesh for the density of states): 30 to 34 s each on 4 vCPUs (AMD EPYC).", "Of these, the runs added for the analysis of the shells (methods run: r²SCAN) used 2.3 vCPU-minutes.", "Of these, the runs added for the analysis of the Fermi level (methods run: r²SCAN) used 2.0 vCPU-minutes.", "A calculation may also rest on runs that weren't added for it."]}}